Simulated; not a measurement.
{"material": "amorphous SiO₂/largely crystalline HfO₂ with an oxide layer of 50% Al and 50% Zr", "family": "dipole layers between amorphous silica and largely crystalline hafnia", "design": {"dopant": "Al", "codopant": "Zr", "share": 50}, "added_cations_1e14_per_cm2": {"Al": 3.63, "Zr": 3.63}, "method": "Learned potentials made this structure. NEP89 quenched the two films, and PET-MAD relaxed them, and then, with every mass set to 25 u, melted the middle of the stack at 5000 K, held it at 3200 K for 4.5 ps, cooled it to 1400 K in 9 ps and then to 100 K, and relaxed it. r²SCAN at 500 eV (PAW, Γ point, dipole correction) then relaxed it for up to 12 steps, towards 0.12 eV/Å. Atoms tagged 0 stayed where the potentials put them, and those tagged 2 moved as one body. The undoped stacks' and crystalline oxides' values were calculated beforehand in the DFT code, with the same PAW files. A threshold shift is the vacuum step of a blank, which is the same stack with a layer of HfO₂, less this stack's.", "check_against_measurements": "This method missed its check: for six elements, differences between mean shifts were 0.32 V off, where 0.25 was allowed and predicting no change gives 0.44. That supports a large change's direction, and not its size. The other quantities are unchecked. Measured with Al alone, in other stacks: +40 mV for each 10¹⁴/cm² (Suarez-Segovia et al., IEEE Electron Device Letters), and +0.12 V for 0.56 nm of its oxide (Zheng et al., IEEE Transactions on Electron Devices, 2022). No measured shift was compared for Zr.", "limits": "There is no silicon channel, gate metal or fixed charge, and the layer was put at the interface by hand. The potentials have no explicit long-range electrostatics. PET-MAD's energies favour large dipoles more than r²SCAN's do, so it probably exaggerates differences between layers. The slab's free faces can set its gap. The melt's height is fixed by an assumed volume for each oxide, which the added thickness mostly repeats.", "note": "This is one small glass. Its step scatters from glass to glass by 0.6 to 1.2 V, depending on the layer, so only the mean of many is a prediction. A state's shares are as the DFT code divides it among the atoms, and another division would give other shares.", "zero_of_the_shifts": "The blank only adds HfO₂ to HfO₂, which should shift nothing, yet its vacuum step lies 0.26 ± 0.05 V from that of the stack with no layer, for an unknown cause. So the zero of these shifts is unsure by about that much, and those from the blank were mostly more negative than the measured ones.", "threshold_shift_of_all_cells_V": {"mean": 0.092, "standard_error": 0.076, "cells": 128, "mean_from_the_stack_with_no_layer": 0.357}, "r2SCAN": {"vacuum_step_hafnia_less_silica_eV": -0.999, "slab_gap_eV": 4.253, "highest_filled_state_shares": {"O": 0.95, "Si": 0.0, "Hf": 0.04, "Al": 0.0, "Zr": 0.01}, "lowest_empty_state_shares": {"O": 0.41, "Si": 0.0, "Hf": 0.38, "Al": 0.02, "Zr": 0.19}, "threshold_shift_V": -0.231, "largest_force_left_eV_per_angstrom": 0.188, "dopants": {"Al": {"effective_coordination_number": 4.18, "oxygen_bond_angstrom": 1.771, "share_of_its_oxygens_on_Si": 0.07, "share_of_its_oxygens_on_Hf": 0.6}, "Zr": {"effective_coordination_number": 4.91, "oxygen_bond_angstrom": 2.052, "share_of_its_oxygens_on_Si": 0.11, "share_of_its_oxygens_on_Hf": 0.56}}, "Si_O_Si_bridges": 46, "oxygens_on_one_Si": 4, "O_O_bonds": 0}, "structure_from_the_learned_potentials": {"cell_angstrom": [10.5, 10.5, 29.0], "elements": "O Si O O Si Si O O O O O Si O Si O Si O O Si O O O O Si Si O Si O Si O Si O O O Si Si O O Si O O O Si O Si O Si Si Si O O O Si Si O O O Si O O O O O O O Si O O O O O O O O O Hf Hf O O O O O O O O Hf O O O O O O O Hf O O O O O O Hf Hf O O O O Hf O Hf Hf O O O Hf Hf O O O O Hf O O O Hf O Hf O O O Hf Hf Hf O Hf O Hf O Hf Hf Hf Hf O O Hf O O Al Zr O Zr Zr O O O Al Zr O O O Al Al O O O O O", "tags": "1000001100100110001011011011110010101011100100010011000011100010000010102122111222221221122212122111122111111221111212211121222222222211112211111111111111111111111111", "positions_angstrom": [[8.431, 9.449, 9.748], [5.124, 1.172, 6.349], [5.323, 3.706, 8.687], [8.865, 1.651, 6.052], [7.66, 2.62, 6.571], [10.136, 1.412, 7.022], [7.676, 1.602, 12.485], [3.719, 0.468, 10.478], [8.237, 4.099, 6.319], [4.528, 6.225, 8.693], [2.865, 7.919, 12.507], [8.641, 9.618, 8.179], [7.549, 8.554, 5.328], [3.51, 0.939, 12.018], [2.989, 2.453, 12.018], [0.167, 6.698, 8.713], [8.772, 8.165, 7.477], [3.753, 8.69, 9.154], [2.876, 9.973, 9.521], [9.89, 0.076, 7.901], [9.309, 4.143, 10.332], [5.008, 0.992, 12.674], [0.75, 8.021, 7.917], [9.839, 7.391, 11.699], [1.818, 9.043, 12.046], [2.434, 0.303, 8.213], [7.338, 8.724, 10.698], [8.265, 7.837, 11.712], [2.373, 3.702, 11.18], [3.38, 4.411, 10.144], [5.025, 7.752, 8.738], [9.002, 6.321, 5.509], [6.182, 1.768, 10.395], [10.246, 2.674, 8.051], [9.294, 1.746, 12.378], [6.013, 2.256, 8.884], [2.404, 10.449, 12.711], [3.163, 4.462, 7.29], [10.193, 2.86, 9.755], [1.9, 4.62, 12.435], [6.603, 9.86, 11.549], [3.552, 1.296, 5.969], [1.809, 5.321, 6.988], [9.702, 3.324, 12.806], [9.44, 5.14, 6.537], [1.423, 5.681, 8.541], [2.34, 0.419, 6.603], [9.071, 4.575, 11.904], [8.935, 7.883, 5.869], [7.305, 10.165, 7.455], [1.682, 9.387, 10.453], [7.556, 4.866, 12.276], [4.047, 4.688, 8.682], [1.264, 8.144, 6.368], [5.156, 1.198, 7.987], [0.493, 4.634, 6.267], [6.243, 7.905, 9.831], [6.381, 0.946, 11.784], [9.698, 1.632, 10.764], [9.471, 5.82, 8.015], [0.996, 1.225, 6.198], [10.416, 8.448, 5.464], [9.915, 5.913, 12.398], [2.024, 6.709, 6.121], [6.22, 2.295, 5.859], [6.49, 9.203, 6.406], [7.465, 2.416, 8.175], [5.609, 8.139, 7.262], [10.295, 7.149, 10.179], [2.268, 9.375, 6.081], [1.21, 3.144, 10.203], [5.518, 10.246, 5.672], [4.319, 5.068, 23.622], [3.152, 5.71, 18.222], [6.803, 10.317, 21.855], [8.278, 3.317, 23.242], [9.34, 6.785, 19.439], [0.429, 6.747, 18.005], [8.205, 8.555, 19.21], [1.553, 3.314, 21.856], [4.321, 8.566, 23.619], [6.8, 3.318, 21.859], [9.525, 3.326, 21.654], [4.321, 1.567, 23.619], [2.504, 3.968, 15.935], [5.688, 5.068, 22.149], [4.278, 10.319, 21.662], [3.092, 8.409, 19.307], [7.142, 4.741, 15.17], [1.553, 6.814, 21.858], [1.879, 1.562, 23.669], [9.573, 1.569, 23.608], [8.613, 6.26, 17.092], [0.44, 5.064, 22.141], [10.254, 10.296, 17.764], [7.133, 8.568, 23.67], [1.878, 5.062, 23.671], [9.566, 8.739, 15.303], [5.103, 6.052, 13.234], [5.229, 1.525, 19.923], [1.338, 4.563, 14.335], [0.443, 8.563, 22.139], [4.274, 6.819, 21.664], [5.361, 4.999, 20.004], [8.368, 5.155, 19.825], [1.278, 1.35, 15.809], [2.775, 1.895, 16.946], [10.118, 3.747, 17.853], [4.36, 6.782, 19.533], [0.443, 1.563, 22.138], [7.134, 1.566, 23.669], [5.568, 10.006, 17.953], [0.024, 1.606, 20.032], [9.322, 0.033, 19.554], [1.334, 4.687, 18.425], [1.879, 8.565, 23.67], [8.01, 1.551, 19.49], [6.802, 6.817, 21.86], [1.556, 10.314, 21.853], [0.07, 7.094, 16.014], [5.859, 6.951, 18.219], [4.676, 3.447, 17.513], [9.572, 5.069, 23.615], [9.115, 3.255, 19.573], [9.573, 8.566, 23.61], [8.279, 6.815, 23.243], [4.273, 3.322, 21.664], [9.526, 6.818, 21.654], [7.131, 5.067, 23.672], [3.024, 3.313, 23.248], [8.279, 10.315, 23.24], [5.69, 1.566, 22.148], [9.529, 10.318, 21.654], [3.025, 10.313, 23.246], [0.215, 8.662, 19.94], [5.798, 3.277, 19.078], [2.258, 3.02, 18.53], [5.502, 10.162, 15.851], [3.025, 6.813, 23.248], [5.691, 8.567, 22.147], [4.282, 10.246, 19.512], [7.456, 3.598, 17.994], [0.422, 5.097, 20.065], [1.413, 9.073, 18.274], [7.171, 10.292, 14.788], [7.299, 7.154, 14.443], [6.609, 8.592, 18.452], [3.779, 7.14, 14.112], [4.318, 1.194, 15.946], [6.693, 6.441, 16.377], [10.067, 0.486, 15.49], [7.016, 8.496, 16.615], [4.528, 8.731, 14.985], [2.719, 0.245, 18.273], [3.845, 4.821, 16.807], [8.646, 3.904, 16.343], [4.677, 5.996, 15.882], [1.794, 6.399, 14.778], [0.31, 8.47, 12.429], [7.841, 8.718, 15.013], [6.754, 5.638, 13.59], [9.995, 0.795, 13.468], [10.188, 5.035, 15.336], [8.933, 2.027, 15.856], [1.466, 8.463, 16.435], [5.534, 8.601, 20.036]]}, "structure_after_r2SCAN": {"cell_angstrom": [10.5, 10.5, 29.0], "elements": "O Si O O Si Si O O O O O Si O Si O Si O O Si O O O O Si Si O Si O Si O Si O O O Si Si O O Si O O O Si O Si O Si Si Si O O O Si Si O O O Si O O O O O O O Si O O O O O O O O O Hf Hf O O O O O O O O Hf O O O O O O O Hf O O O O O O Hf Hf O O O O Hf O Hf Hf O O O Hf Hf O O O O Hf O O O Hf O Hf O O O Hf Hf Hf O Hf O Hf O Hf Hf Hf Hf O O Hf O O Al Zr O Zr Zr O O O Al Zr O O O Al Al O O O O O", "tags": "1000001100100110001011011011110010101011100100010011000011100010000010102122111222221221122212122111122111111221111212211121222222222211112211111111111111111111111111", "positions_angstrom": [[8.421, 9.463, 9.747], [5.124, 1.172, 6.349], [5.323, 3.706, 8.687], [8.865, 1.651, 6.052], [7.66, 2.62, 6.571], [10.136, 1.412, 7.022], [7.542, 1.686, 12.445], [3.653, 0.458, 10.482], [8.237, 4.099, 6.319], [4.528, 6.225, 8.693], [2.683, 7.814, 12.089], [8.641, 9.618, 8.179], [7.549, 8.554, 5.328], [3.408, 0.916, 12.014], [2.891, 2.433, 12.054], [0.167, 6.698, 8.713], [8.772, 8.165, 7.477], [3.753, 8.69, 9.154], [2.843, 9.961, 9.506], [9.89, 0.076, 7.901], [9.399, 4.21, 10.207], [4.901, 0.972, 12.672], [0.75, 8.021, 7.917], [9.755, 7.394, 11.662], [1.693, 9.044, 11.912], [2.434, 0.303, 8.213], [7.301, 8.753, 10.669], [8.194, 7.832, 11.673], [2.34, 3.656, 11.131], [3.347, 4.352, 10.102], [5.025, 7.752, 8.738], [9.002, 6.321, 5.509], [6.092, 1.76, 10.391], [10.246, 2.674, 8.051], [9.146, 1.722, 12.231], [6.013, 2.256, 8.884], [2.335, 10.369, 12.669], [3.163, 4.462, 7.29], [10.188, 2.854, 9.699], [1.798, 4.66, 12.276], [6.549, 9.879, 11.506], [3.552, 1.296, 5.969], [1.809, 5.321, 6.988], [9.612, 3.331, 12.679], [9.44, 5.14, 6.537], [1.423, 5.681, 8.541], [2.34, 0.419, 6.603], [8.973, 4.583, 11.728], [8.935, 7.883, 5.869], [7.305, 10.165, 7.455], [1.544, 9.474, 10.347], [7.428, 4.8, 11.907], [4.047, 4.688, 8.682], [1.264, 8.144, 6.368], [5.156, 1.198, 7.987], [0.493, 4.634, 6.267], [6.235, 7.904, 9.817], [6.271, 0.946, 11.786], [9.514, 1.672, 10.627], [9.471, 5.82, 8.015], [0.996, 1.225, 6.198], [10.416, 8.448, 5.464], [9.781, 5.894, 12.363], [2.024, 6.709, 6.121], [6.22, 2.295, 5.859], [6.49, 9.203, 6.406], [7.465, 2.416, 8.175], [5.609, 8.139, 7.262], [10.26, 7.14, 10.17], [2.268, 9.375, 6.081], [1.21, 2.996, 10.181], [5.518, 10.246, 5.672], [3.562, 4.83, 23.089], [2.472, 5.542, 17.658], [6.046, 10.079, 21.321], [7.521, 3.08, 22.708], [8.559, 6.434, 18.872], [-0.245, 6.76, 17.389], [7.48, 8.293, 18.756], [0.796, 3.076, 21.322], [3.564, 8.328, 23.086], [6.044, 3.081, 21.326], [8.769, 3.088, 21.121], [3.564, 1.329, 23.086], [1.869, 3.764, 15.561], [4.932, 4.83, 21.616], [3.522, 10.082, 21.129], [2.383, 8.184, 18.814], [6.654, 4.554, 14.673], [0.797, 6.576, 21.325], [1.122, 1.324, 23.136], [8.816, 1.332, 23.074], [7.757, 5.853, 16.92], [-0.317, 4.827, 21.608], [9.542, 10.066, 17.278], [6.376, 8.331, 23.137], [1.121, 4.824, 23.138], [9.026, 8.592, 14.778], [4.764, 5.74, 12.654], [4.509, 1.29, 19.394], [0.769, 4.397, 14.001], [-0.314, 8.326, 21.605], [3.518, 6.582, 21.13], [4.655, 4.782, 19.461], [7.614, 4.802, 19.398], [0.71, 1.267, 15.53], [2.239, 1.697, 16.632], [9.465, 3.458, 17.392], [3.654, 6.552, 19.001], [-0.313, 1.326, 21.605], [6.377, 1.329, 23.136], [4.891, 9.751, 17.446], [-0.72, 1.329, 19.501], [8.554, -0.265, 19.06], [0.639, 4.497, 17.824], [1.122, 8.328, 23.136], [7.246, 1.276, 19.034], [6.046, 6.579, 21.326], [0.799, 10.077, 21.32], [-0.238, 7.111, 15.405], [5.086, 6.774, 17.634], [4.018, 3.173, 17.097], [8.815, 4.832, 23.082], [8.422, 2.935, 19.06], [8.817, 8.328, 23.077], [7.522, 6.578, 22.709], [3.517, 3.085, 21.131], [8.769, 6.58, 21.12], [6.375, 4.829, 23.139], [2.267, 3.075, 22.715], [7.523, 10.078, 22.706], [4.934, 1.329, 21.614], [8.772, 10.08, 21.12], [2.269, 10.076, 22.712], [-0.518, 8.474, 19.449], [5.207, 3.027, 18.64], [1.588, 2.91, 18.149], [4.883, 9.897, 15.37], [2.268, 6.576, 22.715], [4.935, 8.33, 21.614], [3.598, 10.004, 19.013], [6.812, 3.229, 17.457], [-0.295, 4.994, 19.462], [0.715, 8.849, 17.844], [6.596, 10.099, 14.395], [6.815, 6.97, 14.005], [5.912, 8.348, 17.953], [3.395, 6.721, 13.595], [3.667, 0.904, 15.506], [6.083, 6.235, 15.891], [9.592, 0.288, 15.196], [6.484, 8.277, 16.179], [4.098, 8.296, 14.568], [2.013, 0.064, 17.895], [3.25, 4.573, 16.372], [8.048, 3.696, 15.897], [4.15, 5.583, 15.338], [1.375, 6.248, 14.385], [0.213, 8.47, 12.394], [7.299, 8.541, 14.589], [6.393, 5.455, 13.123], [9.846, 0.649, 13.155], [9.712, 4.976, 15.104], [8.421, 1.851, 15.328], [0.958, 8.559, 15.903], [4.828, 8.345, 19.518]]}, "run_times": ["melt and quench of 2 cells with the learned potential PET-MAD, 64 runs (166 atoms): 2,160 to 4,729 s each on 4 vCPUs (Intel Xeon).", "r²SCAN relaxation, 128 runs (166 atoms): 83 to 837 s each on 16 vCPUs (AMD EPYC, Intel Xeon).", "HSE06 single point, 4 runs (166 atoms): 379 to 714 s each on 16 vCPUs (AMD EPYC, Intel Xeon)."]}